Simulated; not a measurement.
{"formula": "Li2LaNpO6", "space_group": "R-3", "property": "relaxed structure and formation energy", "method": {"name": "r²SCAN", "program": "dft", "known_error": "On compounds of Pa to Cm in our tests, with or without rVV10, it missed over 50 measured formation enthalpies by 0.07 to 0.08 eV per atom and 147 volumes by 2.2% on average."}, "notes": ["A learned potential took the relaxation's first steps, and DFT finished it. No distortion of lower symmetry was looked for, except any that an order of spins or orbitals brings, so the crystal may be unstable against one.", "The values with spin–orbit coupling rest on a further run, with no atom moved. All the others leave it out. With Pa to Cm we haven't tested the coupling's effect on the formation energy against measurement, and it can differ much between functionals and between programs.", "The hull is built from a list of measured and predicted phases of these elements, in the same method. Most of those were relaxed by a learned potential and then loosely by DFT, which in a few left the potential's cell as it was.", "In our tests the cohesive energies of Th to Cm missed by up to 1 eV per atom.", "The formation energy is relative to bcc Li, double hcp La, α-Np and O₂ molecules.", "Our list of phases has no other structure of this formula, so none was compared.", "Neptunium has no stable isotope, so this crystal is radioactive.", "Where empty 5f levels set the gap, that in r²SCAN can be far narrower than a hybrid functional's, and we haven't tested it against measurement.", "With spin–orbit coupling a gap in r²SCAN is usually too narrow, so it needn't be nearer the real one than the gap without."], "values": {"formation_energy_eV_per_atom": -2.854, "energy_above_hull_meV_per_atom": 50, "cohesive_energy_eV_per_atom": 5.7, "band_gap_eV": 1.45, "gap_is_direct": true, "least_direct_gap_eV": 1.45, "density_g_per_cm3": 5.96, "volume_Å3_per_atom": 13.54, "magnetic_order": "none", "formation_energy_with_spin_orbit_eV_per_atom": -2.897, "band_gap_with_spin_orbit_eV": 1.14, "least_direct_gap_with_spin_orbit_eV": 1.16, "dimensions_of_bonding": 3, "is_polar": false, "nearest_neighbours_Å": {"Li–O": 1.97, "Np–O": 2.01, "La–O": 2.43}, "neighbours": {"Li": "6 O (3 at 1.97 and 3 at 2.42 Å) [LiO₆ octahedron, uneven bonds, angles 78 to 110°]", "La": "6 O at 2.43 Å [LaO₆ octahedron, angles 80 to 100°]", "Np": "6 O at 2.01 Å [NpO₆ octahedron]", "O": "2 Li at 1.97 and 2.42 Å, 1 Np at 2.01 Å and 1 La at 2.43 Å"}, "shortest_distances_of_other_pairs_Å": {"Li–Np": 3.12, "Li–Li": 3.23, "Li–La": 3.24}, "lowest_mixture_of_other_formulas": [{"formula": "Li4NpO5", "space_group": "I4/m", "share_of_atoms": 0.5, "formation_energy_eV_per_atom": -2.626, "structure_is_from": "the Materials Project"}, {"formula": "La2NpO6", "space_group": "Cc", "share_of_atoms": 0.45, "formation_energy_eV_per_atom": -3.532, "structure_is_by_analogy": true}, {"formula": "O2", "space_group": "C2/m", "share_of_atoms": 0.05, "formation_energy_eV_per_atom": -0.028, "structure_is_from": "the Materials Project"}], "energy_above_that_mixture_meV_per_atom": 50}, "structure": {"cell": {"a": 5.33, "c": 16.504}, "sites": [["Li", "6c", 0, 0, 0.1965], ["La", "3a", 0, 0, 0], ["Np", "3b", 0, 0, 0.5], ["O", "18f", 0.0156, 0.3579, 0.2346]], "relaxed_in": "r²SCAN", "before_relaxation": {"source": "a calculated one from the Alexandria database", "space_group": "R-3", "cell": {"a": 5.39, "c": 16.557}, "sites": [["Li", "6c", 0, 0, 0.1957], ["La", "3a", 0, 0, 0], ["Np", "3b", 0, 0, 0.5], ["O", "18f", 0.0139, 0.3617, 0.2348]]}}, "notes_on_the_results": {"notes": ["Through its 6 O, Li shares a face with 1 La, edges with 3 Li and 3 Np, and corners with 3 La. Through its 6 O, La shares faces with 2 Li, and corners with 6 Li and 6 Np. Through its 6 O, Np shares edges with 6 Li, and corners with 6 La.", "No moments survive from a start with parallel spins.", "The band gap is direct, at a point near k = (0.11, 0.19, 0.33). The conduction bands are as low at the zone-boundary point k = (0, 0.5, 1), to within 0.01 eV. Here k is in the reciprocal axes of the conventional cell."]}, "run_times": {"relaxation_and_ground_state": ["The learned potential PET-OMat, first guess at the structure, which DFT may not use (10 atoms): 12 s on 4 vCPUs (AMD EPYC).", "r²SCAN single point, 3 runs (10 atoms): from 7 s (4×4×4 k-mesh) to 30 s (81 k-points, spin-polarised) on 4 vCPUs (Intel Xeon), summing to 65 s.", "r²SCAN single point (10 atoms, 81 k-points, spin-polarised): 28 s on 16 vCPUs (Intel Xeon).", "r²SCAN relaxation (10 atoms, 81 k-points, 8 steps): 39 s on 4 vCPUs (Intel Xeon).", "r²SCAN single point with band energies, 2 runs (10 atoms, 81 k-points): 14 s (bands at 89 k-points) and 26 s (bands at 79 k-points) on 4 vCPUs (Intel Xeon).", "r²SCAN+SOC single point with band energies, 2 runs (10 atoms, 4×4×4 k-mesh): 6 s (bands at 11 k-points) and 1.8 min (with a search for the band edges over many further k-points) on 16 vCPUs.", "Together these used 49 vCPU-minutes."]}}